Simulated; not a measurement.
{"series": "Guests put into the same voids of amorphous NbN, in which only the guest changes", "guest": "Na", "host": "amorphous NbN", "what": "One extra Na atom, put in turn into each cell's roomiest void and the roomiest that lies 4.5 Å or more from that, and the lowest way that was found out of the place in which it comes to rest. That can be the site of a host atom, which it has pushed away. These are single hops, often uphill or with neighbours moving too, and not a path across the film.", "method": "Plane-wave PAW DFT in our DFT code, in neutral cells at the host's own lattice, with a Gaussian smearing of 0.1 eV and no vibrational terms. r²SCAN relaxed the atoms to about 0.025 eV/Å, and ran climbing-image elastic bands to 0.06, at the one k-point (¼, ¼, ¼) and without the program's default test that a top has only one unstable direction. Its energies are single points with a search for lower electronic states, on a shifted 2×2×2 mesh, with a smooth cutoff centred on 510 eV, and are extrapolated to no smearing. PBEsol and RPBE have the same structures, scaled to the host's volume in that functional, with no relaxation or search of their own, so a very low barrier can come out negative. They start from r²SCAN's state, or for a foreign guest from V to Ni afresh, with a moment on it.", "search": "The learned potential PET-MAD-S 1.6 let the guest fall, up to six times, to any lower state that it found within 2 Å or behind a barrier under 0.3 eV. It then pulled it in up to 16 directions until it rested in a well 2 Å or more away, and relaxed up to six of those paths. r²SCAN ran up to four of the lowest. From r²SCAN's start, another learned potential then made bands to up to 32 points around the guest, and r²SCAN ran up to three of the lowest. Where r²SCAN met a lower start, both searches proposed again from there, for up to six rounds in all. r²SCAN's lowest band from the last start that moves the guest 1.8 Å or more is given, with any that ends in a well preferred.", "definitions": "The solution energy is the cell's with the guest, less the host's and that of an atom of the guest's element. Where the host relaxed to a lower state once the guest was taken out, that state is the reference (host_settled_by_eV). The barrier is the path's top over its start, and the top over the element is the sum of those two. Any settling of the glass along the path counts in its top and end. Where the guest's resting place includes the chief moves of a still lower state, which the same cell reached once a guest was taken out in another run, that one is the reference (host_settled_in_another_run_by_eV). An element's reference is its crystal, relaxed in each functional: body-centred cubic Na. A rate is (kT/h) exp(−barrier/kT), with that prefactor assumed, for a guest that is already at the start. It ignores the hop back, and so is no rate of diffusion. Neighbours lie within 0.45 Å of the sum of the two covalent radii. Charges and volumes are Bader's, and are null where the program warned of unstable basins at or beside the guest, and for Be, whose charges proved erratic. Moments are Hirshfeld's, and in a host that is otherwise no magnet a small one on the cell alone may be an artefact. atoms_near lists those within 3.6 Å of the guest, by their x, y and z from it in Å. band is at the one k-point, and gives each image's distance of the guest from its start in Å, and its energy in eV. Of the other bands, an unfinished one was usually stopped as too high, so its top is no saddle, and one to no well ends under 0.05 eV below its top. band's_warnings are the program's own codes. estimated_change_at_a_relaxed_volume_eV comes from the pressures and the bulk modulus, and isn't included in any value.", "lab_check": "This missed its check. It rests on three loose measurements of Cu's activation energy, with a mark of 25% on average. The last probably includes the energy of solution, and our mean top over the element is 58% under it. We found no value that we could use for amorphous Ta–N, Ta–Si–N, Ti–Si–N, W–N or a carbide. In 32 scored cases in metallic glasses the same barrier was on average 53% off, and too low in all. So these single hops' barriers and rates shouldn't be taken for those of long-range diffusion. No solution energy was checked.", "known_errors": "Sites differ, so in nitrides and carbides a case's mean solution energy has a standard error of about 0.24 eV (34% of its typical size), and its mean barrier one of 0.23 eV (18%). In other hosts those are 0.16 eV (26%) and 0.18 eV (16%). A missed path leaves a barrier too high, and a missed site leaves a solution energy too high and usually its barrier too low. A settling of the glass that no run exposed counts as binding, and leaves a solution energy too low. The later rounds of the search lowered the first round's top by over 0.1 eV in 161 of 791 voids. In 5% of hops the motion across the top is chiefly the host's, so the barrier of the guest's own step may differ. In 15 cases, a search twice as hard from another seed moved 90 solution energies by a mean of 0.24 eV (31% of their mean size): 22 down and 14 up by over 0.1 eV, and at worst by 2.0. It moved 88 barriers by a mean of 0.29 eV (22% of their mean size): 22 down and 24 up by over 0.1 eV, and at worst by 2.5. It moved those 15 cases' mean barriers by a mean of 0.16 eV (12% of their mean size). Going from the one k-point to the mesh moved 1309 barriers of voids and vacancies by a mean of 0.05 eV (5% of their mean size), and a 3×3×3 mesh then moved 16 voids' barriers by a mean of 0.02 eV (1% of their mean size). VASP's r²SCAN, on the same structures, differed from 23 barriers by a mean of 0.005 eV (0.5% of their mean size). The test of a top's order left 13 voids' barriers unchanged, 12 of them in metallic glasses. Three more, in trial cells of nitrides, gave no comparison, as the repeat found a lower start. No larger cell was tried.", "the_host": {"cells": "3 periodic cells with no surface, chosen from four or five for a low energy and no strong Bragg peak, though so small a cell can be partly ordered or demixed. Learned potentials quenched them from the melt (NEP89, under 1 GPa, at about 100 K/ps; PET-MAD-S 1.6 at about 200 K/ps), with springs to keep hot anions from pairing. The learned PET-MAD-S 1.6 annealed each briefly and kept whichever of 500 or more local disturbances, swaps of unlike atoms among them, lowered it, and r²SCAN relaxed it to about zero stress. Such a glass can still settle further, and a deposited film can be more porous, less pure or crystalline.", "atoms_in_a_cell": {"N": 56, "Nb": 56}, "in_r²SCAN_without_spin": {"density_g_cm3": 7.47, "one_cell's_rough_bulk_modulus_GPa": 240, "states_at_the_Fermi_level_per_eV_and_atom": 0.36, "mean_Bader_charges_e": {"N": -1.64, "Nb": 1.64}}}, "over_the_voids": {"solution_energy_eV": {"count": 6, "mean": {"PBEsol": 1.02, "RPBE": 1.26}, "r²SCAN's_range": [-0.5, 1.65], "r²SCAN's_standard_error": 0.33, "methods'_agreement_beyond_0.05_eV": {"on_each_member's_sign": {"agree": 6, "disagree": 0}, "on_each_pair's_order": {"agree": 13, "disagree": 0, "too_close_to_tell": 2}}}, "barrier_eV": {"count": 6, "mean": {"r²SCAN": 1.76, "PBEsol": 1.86, "RPBE": 1.6}, "r²SCAN's_range": [0.98], "r²SCAN's_standard_error": 0.36, "methods'_agreement_beyond_0.05_eV": {"on_each_member's_sign": {"agree": 6, "disagree": 0}, "on_each_pair's_order": {"agree": 11, "disagree": 3, "too_close_to_tell": 1}}}, "top_over_the_element_eV": {"count": 6, "mean": {"r²SCAN": 2.75, "PBEsol": 2.88, "RPBE": 2.86}, "r²SCAN's_range": [3.08], "r²SCAN's_standard_error": 0.13, "methods'_agreement_beyond_0.05_eV": {"on_each_member's_sign": {"agree": 6, "disagree": 0}, "on_each_pair's_order": {"agree": 8, "disagree": 3, "too_close_to_tell": 4}}}}, "voids": [{"cell": 1, "solution_energy_eV": {"r²SCAN": 1.31, "PBEsol": 1.38, "RPBE": 1.65}, "barrier_eV": {"r²SCAN": 1.77, "PBEsol": 1.69, "RPBE": 1.67}, "top_over_the_element_eV": {"r²SCAN": 3.08, "RPBE": 3.31}, "end_over_start_eV": {"r²SCAN": 1.66, "PBEsol": 1.54, "RPBE": 1.57}, "log10_of_the_hop's_rate_per_s": {"100 °C": {"r²SCAN": -11.1, "PBEsol": -9.9, "RPBE": -9.6, "spread": 1.5}, "400 °C": {"r²SCAN": -0.1, "PBEsol": 0.5, "RPBE": 0.7, "spread": 0.8}}, "in_r²SCAN": {"start's_distance_from_the_void_Å": 0.5, "at_the_start": {"neighbours": {"N": {"count": 5, "shortest_Å": 2.1, "mean_Å": 2.29}, "Nb": {"count": 10, "shortest_Å": 2.69, "mean_Å": 2.97}}, "charge_e": 0.78, "volume_Å³": 6.1, "moment_μB": 0.0}, "host_atoms_displaced_over_1_Å_at_the_start": {}, "rise_in_the_cell's_pressure_on_insertion_GPa": 1.61, "estimated_change_at_a_relaxed_volume_eV": {"solution_energy": -0.05, "barrier": -0.05}, "at_the_top": {"neighbours": {"N": {"count": 4, "shortest_Å": 2.06, "mean_Å": 2.22}, "Nb": {"count": 10, "shortest_Å": 2.67, "mean_Å": 3.18}}, "charge_e": 0.8, "volume_Å³": 6.6, "moment_μB": 0.0}, "moving_most_across_the_top": "the guest", "at_the_end": {"neighbours": {"N": {"count": 5, "shortest_Å": 2.09, "mean_Å": 2.27}, "Nb": {"count": 11, "shortest_Å": 2.53, "mean_Å": 3.19}}, "charge_e": 0.79, "volume_Å³": 6.4, "moment_μB": 0.0}, "jump_Å": 2.16, "neighbours_left_behind": 6, "other_atoms_that_moved_over_1_Å": ["Nb 1.8", "N 1.4"], "band": [[0.0, 0.0], [0.1, 0.15], [0.2, 0.7], [0.3, 1.16], [0.4, 1.16], [0.8, 1.44], [1.6, 1.83], [2.2, 1.72]], "other_bands'_tops_eV": ["1.98", "2.77 (unfinished)", "4.21 (unfinished)"], "moved_with_spin": false, "rise_in_the_cell's_pressure_from_start_to_top_GPa": 0.75}}, {"cell": 1, "solution_energy_eV": {"PBEsol": 1.35, "RPBE": 1.67}, "barrier_eV": {"PBEsol": 1.63, "RPBE": 1.3}, "top_over_the_element_eV": {"PBEsol": 2.98, "RPBE": 2.97}, "end_over_start_eV": {"PBEsol": -0.72, "RPBE": -0.84}, "log10_of_the_hop's_rate_per_s": {"100 °C": {"r²SCAN": -10.5, "PBEsol": -9.2, "RPBE": -4.6, "spread": 5.9}, "400 °C": {"r²SCAN": 0.2, "PBEsol": 0.9, "RPBE": 3.4, "spread": 3.2}}, "in_r²SCAN": {"start's_distance_from_the_void_Å": 0.4, "at_the_start": {"neighbours": {"N": {"count": 6, "shortest_Å": 2.08, "mean_Å": 2.34}, "Nb": {"count": 10, "shortest_Å": 2.75, "mean_Å": 2.97}}, "charge_e": 0.78, "volume_Å³": 5.9, "moment_μB": 0.0}, "host_atoms_displaced_over_1_Å_at_the_start": {}, "rise_in_the_cell's_pressure_on_insertion_GPa": 1.66, "estimated_change_at_a_relaxed_volume_eV": {"solution_energy": -0.05, "barrier": -0.18}, "at_the_top": {"neighbours": {"N": {"count": 4, "shortest_Å": 2.05, "mean_Å": 2.15}, "Nb": {"count": 7, "shortest_Å": 2.55, "mean_Å": 2.97}}, "charge_e": 0.79, "volume_Å³": 6.5, "moment_μB": 0.0, "atoms_near": "N -1.75 1.05 -0.17; N -0.81 -1.93 -0.14; N 1.53 1.35 -0.82; N 1.09 -0.71 1.85; Nb 1.54 -2.00 0.37; Nb -0.20 2.46 -0.85; Nb 2.48 0.79 0.88; Nb -2.74 -0.71 -0.29; Nb -1.25 -2.39 1.82; N -0.62 1.64 2.80; Nb -2.04 2.30 1.42; N -0.77 1.64 -2.90; Nb 2.57 0.34 -2.23; N 2.74 -1.61 -1.43; N -2.75 -0.92 2.05"}, "moving_most_across_the_top": "the guest", "at_the_end": {"neighbours": {"N": {"count": 7, "shortest_Å": 2.22, "mean_Å": 2.37}, "Nb": {"count": 11, "shortest_Å": 2.86, "mean_Å": 3.15}}, "charge_e": 0.82, "volume_Å³": 6.3, "moment_μB": 0.0}, "jump_Å": 3.26, "neighbours_left_behind": 9, "other_atoms_that_moved_over_1_Å": ["Nb 2.7"], "band": [[0.0, 0.0], [0.2, 0.43], [0.2, 1.41], [0.2, 1.39], [0.3, 0.84], [0.1, 1.31], [1.2, 1.84], [2.2, 0.74], [3.0, -0.42], [3.2, -0.34], [3.3, -0.66]], "other_bands'_tops_eV": ["3.27 (to no well)", "3.39 (unfinished)", "3.59 (unfinished)", "3.68 (unfinished)", "4.03 (unfinished)", "3.27 (unfinished)"], "moved_with_spin": false, "rise_in_the_cell's_pressure_from_start_to_top_GPa": 1.92}}, {"cell": 2, "solution_energy_eV": {"r²SCAN": -0.5, "PBEsol": -0.58, "RPBE": -0.26}, "end_over_start_eV": {"PBEsol": 3.57, "RPBE": 3.28}, "log10_of_the_hop's_rate_per_s": {"100 °C": {"r²SCAN": -33.2, "PBEsol": -36.5, "RPBE": -31.7, "spread": 4.8}, "400 °C": {"r²SCAN": -12.4, "PBEsol": -14.2, "RPBE": -11.6, "spread": 2.6}}, "host_settled_in_another_run_by_eV": {"r²SCAN": 0.34}, "in_r²SCAN": {"start's_distance_from_the_void_Å": 0.2, "at_the_start": {"neighbours": {"N": {"count": 6, "shortest_Å": 2.27, "mean_Å": 2.42}, "Nb": {"count": 10, "shortest_Å": 2.93, "mean_Å": 3.24}}, "charge_e": 0.84, "volume_Å³": 7.0, "moment_μB": 0.0}, "host_atoms_displaced_over_1_Å_at_the_start": {"N": 1, "Nb": 1}, "rise_in_the_cell's_pressure_on_insertion_GPa": 1.97, "estimated_change_at_a_relaxed_volume_eV": {"solution_energy": -0.09, "barrier": -0.13}, "at_the_top": {"neighbours": {"N": {"count": 5, "shortest_Å": 2.04, "mean_Å": 2.36}, "Nb": {"count": 8, "shortest_Å": 2.58, "mean_Å": 2.92}}, "charge_e": 0.78, "volume_Å³": 6.4, "moment_μB": 0.0, "atoms_near": "N 0.29 1.55 -1.28; N 0.46 -1.44 1.46; N -2.11 0.22 0.61; Nb -1.33 2.17 0.41; Nb 1.91 -1.81 0.09; N -1.49 -0.94 -2.07; N -0.14 1.78 2.08; Nb -1.00 -2.60 0.37; Nb 2.10 0.57 -1.81; Nb -1.33 -0.11 2.54; Nb 0.27 -1.97 -2.35; Nb -0.74 0.83 -2.92; N 3.20 -0.12 -0.18; Nb -3.26 -0.21 -1.16; N 0.69 -3.33 -0.79"}, "moving_most_across_the_top": "the guest", "at_the_end": {"neighbours": {"N": {"count": 4, "shortest_Å": 2.07, "mean_Å": 2.16}, "Nb": {"count": 8, "shortest_Å": 2.64, "mean_Å": 2.83}}, "charge_e": 0.77, "volume_Å³": 5.9, "moment_μB": 0.0}, "jump_Å": 2.88, "neighbours_left_behind": 10, "other_atoms_that_moved_over_1_Å": ["Nb 1.2", "N 1.0"], "band": [[0.0, 0.0], [0.0, 0.16], [0.1, 0.46], [0.1, 0.42], [0.0, 0.33], [0.4, 0.76], [0.8, 1.4], [1.3, 2.44], [1.9, 3.21], [2.4, 3.39], [2.9, 3.33]], "other_bands'_tops_eV": ["6.19", "6.19 (unfinished)"], "moved_with_spin": false, "rise_in_the_cell's_pressure_from_start_to_top_GPa": 1.27}}, {"cell": 2, "solution_energy_eV": {"r²SCAN": 1.65, "PBEsol": 1.59, "RPBE": 1.8}, "barrier_eV": {"PBEsol": 1.01}, "top_over_the_element_eV": {"r²SCAN": 2.65, "PBEsol": 2.6, "RPBE": 2.79}, "end_over_start_eV": {"r²SCAN": 0.72, "RPBE": 0.73}, "log10_of_the_hop's_rate_per_s": {"100 °C": {"r²SCAN": -0.5, "PBEsol": -0.7, "RPBE": -0.5, "spread": 0.2}, "400 °C": {"r²SCAN": 5.7, "PBEsol": 5.6, "RPBE": 5.7, "spread": 0.1}}, "host_settled_in_another_run_by_eV": {"r²SCAN": 0.34}, "in_r²SCAN": {"start's_distance_from_the_void_Å": 0.4, "at_the_start": {"neighbours": {"N": {"count": 4, "shortest_Å": 2.21, "mean_Å": 2.33}, "Nb": {"count": 9, "shortest_Å": 2.72, "mean_Å": 3.03}}, "charge_e": 0.77, "volume_Å³": 6.7, "moment_μB": 0.0, "atoms_near": "N -0.66 0.04 -2.12; N -1.19 1.91 0.32; N 1.89 0.54 -1.19; N -1.02 -2.29 0.35; Nb -0.11 1.77 2.06; Nb 2.61 -0.82 0.41; Nb -1.87 -1.51 -1.39; Nb -0.75 -1.31 2.40; N 1.40 -1.63 1.99; Nb 1.23 -1.04 -2.47; Nb -2.16 1.54 -1.51; N 1.98 -2.41 -0.75; Nb 0.72 1.80 -2.66; Nb 2.64 2.05 0.02; Nb 0.70 -3.33 0.92; N -0.08 0.23 3.54"}, "host_atoms_displaced_over_1_Å_at_the_start": {"N": 1}, "rise_in_the_cell's_pressure_on_insertion_GPa": 2.54, "estimated_change_at_a_relaxed_volume_eV": {"solution_energy": -0.15, "barrier": 0.03}, "at_the_top": {"neighbours": {"N": {"count": 4, "shortest_Å": 2.25, "mean_Å": 2.41}, "Nb": {"count": 9, "shortest_Å": 2.66, "mean_Å": 3.02}}, "charge_e": 0.77, "volume_Å³": 6.8, "moment_μB": 0.0, "atoms_near": "N -1.56 -1.38 -0.86; N 0.83 2.15 -0.17; N 1.02 -2.23 -0.09; N -2.16 0.85 1.16; Nb 1.40 -1.14 1.95; Nb -0.87 2.41 0.96; Nb 0.51 -1.65 -2.12; Nb -0.15 1.87 -2.05; Nb -0.87 -2.64 0.88; N 1.38 0.38 -2.60; Nb 1.98 1.89 1.53; Nb -3.21 -0.60 0.37; Nb -1.63 -0.66 2.98; Nb -2.39 -0.23 -2.49; N -1.65 2.92 -1.03"}, "moving_most_across_the_top": "Nb, 2.7 Å from the guest", "at_the_end": {"neighbours": {"N": {"count": 4, "shortest_Å": 2.25, "mean_Å": 2.38}, "Nb": {"count": 9, "shortest_Å": 2.59, "mean_Å": 2.95}}, "charge_e": 0.75, "volume_Å³": 6.6, "moment_μB": 0.0}, "jump_Å": 2.37, "neighbours_left_behind": 7, "other_atoms_that_moved_over_1_Å": [], "band": [[0.0, 0.0], [0.1, 0.24], [0.2, 0.62], [0.4, 0.55], [1.0, 0.67], [1.4, 0.66], [1.9, 0.69], [2.1, 0.95], [2.2, 0.81], [2.4, 0.71]], "other_bands'_tops_eV": ["1.08", "2.20 (unfinished)", "3.12 (unfinished)", "3.24 (unfinished)"], "moved_with_spin": false, "rise_in_the_cell's_pressure_from_start_to_top_GPa": -0.3}}, {"cell": 3, "solution_energy_eV": {"PBEsol": 0.72, "RPBE": 0.9}, "barrier_eV": {"PBEsol": 1.76, "RPBE": 1.53}, "top_over_the_element_eV": {"PBEsol": 2.48, "RPBE": 2.43}, "end_over_start_eV": {"PBEsol": 0.87, "RPBE": 0.47}, "log10_of_the_hop's_rate_per_s": {"100 °C": {"r²SCAN": -9.7, "PBEsol": -10.9, "RPBE": -7.8, "spread": 3.1}, "400 °C": {"r²SCAN": 0.6, "PBEsol": 0.0, "RPBE": 1.7, "spread": 1.7}}, "in_r²SCAN": {"start's_distance_from_the_void_Å": 0.5, "at_the_start": {"neighbours": {"N": {"count": 7, "shortest_Å": 2.26, "mean_Å": 2.5}, "Nb": {"count": 9, "shortest_Å": 2.7, "mean_Å": 3.11}}, "charge_e": 0.82, "volume_Å³": 6.8, "moment_μB": 0.0}, "host_atoms_displaced_over_1_Å_at_the_start": {}, "rise_in_the_cell's_pressure_on_insertion_GPa": 1.64, "estimated_change_at_a_relaxed_volume_eV": {"solution_energy": -0.05, "barrier": -0.12}, "at_the_top": {"neighbours": {"N": {"count": 4, "shortest_Å": 2.14, "mean_Å": 2.42}, "Nb": {"count": 7, "shortest_Å": 2.5, "mean_Å": 2.99}}, "charge_e": 0.79, "volume_Å³": 7.3, "moment_μB": 0.0}, "moving_most_across_the_top": "the guest", "at_the_end": {"neighbours": {"N": {"count": 5, "shortest_Å": 2.39, "mean_Å": 2.47}, "Nb": {"count": 9, "shortest_Å": 2.84, "mean_Å": 3.21}}, "charge_e": 0.82, "volume_Å³": 7.6, "moment_μB": 0.0}, "jump_Å": 3.62, "neighbours_left_behind": 11, "other_atoms_that_moved_over_1_Å": ["N 1.9", "Nb 1.4"], "band": [[0.0, 0.0], [0.2, 0.19], [0.3, 1.23], [0.2, 0.5], [0.4, 0.8], [0.4, 0.15], [1.2, 0.69], [2.6, 1.7], [3.7, 0.99], [3.8, 0.96], [3.6, 0.63]], "other_bands'_tops_eV": ["2.06 (unfinished)", "2.62 (unfinished)", "2.99 (unfinished)", "3.84 (unfinished)"], "moved_with_spin": false, "rise_in_the_cell's_pressure_from_start_to_top_GPa": 1.35}}, {"cell": 3, "doubts": ["Some of these results are doubtful; see the notes after them."], "solution_energy_eV": {"r²SCAN": 1.48, "PBEsol": 1.64, "RPBE": 1.79}, "barrier_eV": {"r²SCAN": 0.98, "PBEsol": 1.4, "RPBE": 0.81}, "top_over_the_element_eV": {"r²SCAN": 2.45, "PBEsol": 3.05, "RPBE": 2.59}, "end_over_start_eV": {"r²SCAN": 0.06, "PBEsol": 0.54, "RPBE": -0.01}, "log10_of_the_hop's_rate_per_s": {"100 °C": {"r²SCAN": -0.3, "PBEsol": -6.1, "RPBE": 2.0, "spread": 8.1}, "400 °C": {"r²SCAN": 5.8, "PBEsol": 2.6, "RPBE": 7.1, "spread": 4.5}}, "host_settled_by_eV": {"r²SCAN": 0.35}, "in_r²SCAN": {"start's_distance_from_the_void_Å": 0.3, "at_the_start": {"neighbours": {"N": {"count": 7, "shortest_Å": 2.17, "mean_Å": 2.43}, "Nb": {"count": 10, "shortest_Å": 2.63, "mean_Å": 2.98}}, "charge_e": 0.8, "volume_Å³": 6.2, "moment_μB": 0.0}, "host_atoms_displaced_over_1_Å_at_the_start": {"N": 3}, "rise_in_the_cell's_pressure_on_insertion_GPa": 2.14, "estimated_change_at_a_relaxed_volume_eV": {"solution_energy": -0.05, "barrier": -0.24}, "at_the_top": {"neighbours": {"N": {"count": 4, "shortest_Å": 2.13, "mean_Å": 2.34}, "Nb": {"count": 10, "shortest_Å": 2.53, "mean_Å": 3.15}}, "charge_e": 0.79, "volume_Å³": 7.0, "moment_μB": 0.0}, "moving_most_across_the_top": "the guest", "at_the_end": {"neighbours": {"N": {"count": 5, "shortest_Å": 2.14, "mean_Å": 2.37}, "Nb": {"count": 9, "shortest_Å": 2.67, "mean_Å": 3.04}}, "charge_e": 0.8, "volume_Å³": 6.8, "moment_μB": 0.0}, "jump_Å": 3.69, "neighbours_left_behind": 13, "other_atoms_that_moved_over_1_Å": ["Nb 1.3", "N 1.1", "Nb 1.0", "N 1.0"], "band": [[0.0, 0.0], [0.1, 0.18], [0.2, 0.44], [0.3, 0.99], [0.3, 0.88], [0.4, 0.98], [0.6, 0.94], [1.7], [2.4, 0.89], [3.1, 0.47], [3.7, 0.26]], "other_bands'_tops_eV": ["1.27", "1.38 (unfinished)", "1.40 (unfinished)", "2.21 (unfinished)", "3.46 (unfinished)"], "moved_with_spin": false, "rise_in_the_cell's_pressure_from_start_to_top_GPa": 2.33}, "notes_on_the_results": {"doubts": ["The host settled by 0.3 eV around this guest, so its cell is no longer quite the one that other guests met."]}}], "run_times": ["a search for paths on the learned potential PET-MAD-S 1.6 (113 atoms): 2,995 s on 16 vCPUs (AMD EPYC).", "r²SCAN relaxations and elastic bands in our DFT code, for a guest in a void, 20 runs (113 atoms): 19 to 121 s each on one H100.", "searches for saddles and their ends with a learned potential, and not DFT, 9 runs (113 atoms): 51 to 128 s each on one shared H100.", "searches for lower electronic states, and single points in r²SCAN, PBEsol and RPBE, in our DFT code, 7 runs (112 to 113 atoms): 29 to 88 s each on one H100.", "a search for paths on the learned potential PET-MAD-S 1.6, 5 runs (113 atoms): 1,045 to 3,397 s each on 4 vCPUs (AMD EPYC, Intel Xeon).", "r²SCAN relaxation of an element's crystal in our DFT code (1 atoms): 8 s on 8 vCPUs (AMD EPYC).", "PBEsol relaxation of an element's crystal in our DFT code (1 atoms): 6 s on 8 vCPUs (AMD EPYC).", "RPBE relaxation of an element's crystal in our DFT code (1 atoms): 7 s on 8 vCPUs (AMD EPYC).", "searches for lower electronic states, and single points in r²SCAN, PBEsol and RPBE, in our DFT code, 3 runs (112 atoms): 28 to 33 s each on one H200."]}